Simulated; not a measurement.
{"material": "amorphous Ge₃₈S₃₈Te₂₄", "nominal_atomic_percent": {"Ge": 38.0, "S": 38.0, "Te": 24.0}, "how_its_cells_were_made": "A learned potential (a NEP) cooled 6 melts of about 100 atoms (starting temperature 1200 K) at 0.7 K/ps, under 0.3 GPa, and another, PET-MAD, annealed them. VASP, in r²SCAN+rVV10 without spin, then relaxed each glass's atoms and volume at 0 K. The melts were cooled under a load, which was chosen to bring six trial glasses near their measured densities. So fast a quench leaves more disorder than a real glass has, and the composition may really crystallise or unmix.", "cell": "Number 2 of 6. One cell's values scatter about the glass's.", "atoms_in_the_cell": {"Ge": 38, "S": 38, "Te": 24}, "structure": {"method": "A learned potential's quench, last relaxed in r²SCAN+rVV10 by our DFT code.", "cubic_cell_side_angstrom": 14.169, "positions_angstrom": {"Ge": [[6.92, 12.42, 5.75], [4.2, 3.29, 9.94], [12.62, 10.18, 7.68], [9.38, 8.98, 0.95], [4.7, 6.71, 5.05], [10.0, 3.35, 0.3], [6.42, 12.37, 11.55], [5.62, 6.05, 11.35], [8.72, 0.79, 2.17], [12.23, 1.78, 12.23], [3.57, 3.51, 13.3], [12.01, 9.14, 4.43], [10.96, 12.86, 10.76], [4.31, 13.64, 13.94], [1.43, 8.05, 3.58], [5.31, 1.08, 7.74], [7.6, 6.73, 2.09], [5.76, 13.25, 2.3], [9.68, 10.93, 11.66], [13.16, 0.72, 7.55], [2.23, 0.57, 5.91], [7.6, 12.69, 9.4], [0.82, 11.69, 5.61], [10.98, 5.15, 11.46], [11.78, 6.39, 8.04], [8.39, 1.47, 5.52], [4.27, 6.67, 9.35], [0.86, 11.54, 13.21], [2.08, 7.51, 12.5], [6.36, 9.08, 10.04], [11.12, 2.57, 3.63], [0.6, 5.6, 0.95], [12.88, 11.93, 9.48], [0.02, 13.66, 3.23], [7.01, 9.65, 3.91], [13.08, 2.69, 9.41], [13.32, 5.3, 4.2], [14.0, 10.09, 2.01]], "S": [[13.58, 12.0, 0.63], [4.05, 1.06, 9.54], [9.94, 4.04, 2.46], [2.27, 6.89, 1.69], [4.76, 0.91, 1.47], [10.96, 2.81, 10.66], [5.94, 0.11, 12.52], [10.31, 2.57, 5.71], [2.56, 12.63, 6.62], [12.18, 8.43, 9.02], [4.72, 11.78, 0.95], [11.68, 13.83, 12.66], [10.87, 0.52, 2.79], [5.63, 8.06, 8.21], [5.9, 12.96, 7.81], [1.0, 1.89, 7.17], [1.9, 0.77, 3.76], [5.18, 12.67, 4.38], [7.34, 1.87, 3.6], [2.56, 4.0, 11.22], [0.02, 2.19, 11.38], [7.98, 11.51, 12.95], [9.79, 6.89, 1.65], [11.01, 10.32, 6.18], [12.96, 6.15, 2.16], [0.16, 13.5, 9.09], [7.27, 10.32, 6.19], [12.16, 2.9, 0.0], [0.45, 9.76, 6.68], [4.29, 1.55, 5.87], [7.91, 12.91, 1.92], [13.25, 3.04, 4.0], [9.17, 4.8, 13.01], [8.87, 13.44, 5.64], [13.3, 13.07, 5.44], [7.26, 7.58, 11.44], [1.3, 11.51, 3.39], [8.6, 1.62, 0.12]], "Te": [[6.53, 3.64, 11.1], [3.91, 9.05, 4.01], [6.38, 4.55, 1.37], [9.86, 10.3, 3.16], [11.01, 9.24, 13.08], [13.97, 6.3, 12.74], [1.53, 3.21, 0.86], [8.64, 10.21, 9.2], [1.4, 5.89, 5.27], [13.91, 10.28, 11.2], [2.24, 8.18, 9.95], [4.26, 6.24, 13.61], [6.79, 8.79, 0.74], [7.4, 7.02, 4.72], [7.39, 2.62, 7.64], [4.57, 4.55, 3.43], [4.0, 4.67, 7.74], [4.52, 10.71, 11.0], [11.2, 6.45, 5.4], [9.56, 5.71, 9.14], [2.11, 9.54, 0.19], [13.87, 5.22, 8.98], [2.28, 13.61, 12.36], [9.35, 0.37, 9.47]]}}, "density": {"method": "The volume that VASP's r²SCAN+rVV10 gave after the learned potential's quench.", "known_error": "It was about 4% under the measured density in 32 chalcogenide glasses and films.", "g_per_cm3": 4.11}, "thermal_conductivity": {"method": "Calculated by the harmonic theory of Allen and Feldman, in r²SCAN+rVV10 without spin, by our plane-wave PAW DFT code. That relaxed the cell's atoms again at its volume, to 0.003 eV/Å, and found its force constants by perturbation theory, at 300 eV and Γ. They were interpolated to 4×4×4 wavevectors, with the long-ranged forces of the Born charges. A mode's diffusivity sums its couplings to the others by the heat flux, and we gave that sum's delta function a Gaussian's standard deviation of 0.48 meV, which is four spacings of the lower half of the modes. The modes have Bose–Einstein statistics, and the structure is frozen at every temperature. Anharmonicity, the long free paths of sound waves, any electrons' heat and a film's interfaces are left out.", "known_error": "It usually reads low, and it failed its check on changes. For about 35 chalcogenide glasses and films at room temperature, it gave a median of about 0.75 of the measured value, and 0.6 to 1.15 for eight in ten. Most bulk selenides read about 0.7, as did Ge₂Sb₂Te₅, the best-measured film, while one laboratory's films and two Te-rich glasses mostly read high. It followed the changes among bulk Ge–Ga–Se glasses, but among like tellurides it did worse than assuming none. Other temperatures are unchecked, and many such glasses soften or crystallise below 600 K.", "at_300_k_w_per_m_k": 0.164, "along_x_y_and_z_at_300_k_w_per_m_k": [0.154, 0.153, 0.185], "by_temperature_w_per_m_k": {"100 K": 0.143, "150 K": 0.154, "200 K": 0.16, "250 K": 0.162, "300 K": 0.164, "400 K": 0.166, "500 K": 0.166, "600 K": 0.167}}, "dielectric_response": {"method": "Perturbation theory in r²SCAN+rVV10 by our DFT code, on one shifted k-point, with the ions' part from the harmonic modes at Γ. One soft mode can dominate that part in a cell.", "known_error": "These weren't checked against measurements, and defect levels in a quenched cell's gap can inflate them. In 99 chalcogenide cells the electronic constant was a median 6% above that of a method in VASP, and the static one 9%. In this cell, the program warned that the k-points may be too few for this response.", "electronic_dielectric_constant": 9.13, "static_dielectric_constant": 14.0, "mean_born_charges_e": {"Ge": 2.25, "S": -1.74, "Te": -0.8}}, "run_times": ["r²SCAN+rVV10 relaxation, perturbation theory with a field and Allen–Feldman sums in our DFT code (100 atoms): 643 s on 16 vCPUs (AMD EPYC)."]}